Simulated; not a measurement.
{"material": "amorphous Si₈₁Sr₁₉ oxynitride with 38% N", "nominal_atomic_percent": {"N": 22.93, "O": 37.41, "Si": 32.13, "Sr": 7.54}, "how_its_cells_were_made": "The learned potential PET-MAD-S 1.6 cooled 6 melts of about 98 atoms (starting temperature 3800 to 4400 K) at 83 to 97 K/ps, with its pressure corrected to DFT's, to 45% of their starting temperature, and then to 300 K in a few ps. VASP, in r²SCAN+rVV10 without spin, then relaxed each glass's atoms and volume at 0 K. Springs kept the hot anions from pairing. So fast a quench leaves more disorder than a real glass has, and the composition may really crystallise or unmix.", "cell": "Number 3 of 6. One cell's values scatter about the glass's.", "atoms_in_the_cell": {"N": 22, "O": 36, "Si": 31, "Sr": 7}, "structure": {"method": "A learned potential's quench, last relaxed in r²SCAN+rVV10 by our DFT code.", "cubic_cell_side_angstrom": 10.757, "positions_angstrom": {"N": [[7.44, 1.68, 2.82], [1.14, 10.37, 8.57], [3.97, 5.87, 0.81], [1.44, 10.75, 1.95], [9.46, 3.77, 9.32], [1.18, 2.69, 8.15], [7.3, 3.56, 0.44], [1.08, 3.18, 5.21], [5.43, 6.26, 8.22], [6.71, 3.89, 8.17], [9.5, 2.8, 6.78], [4.42, 7.72, 6.06], [4.88, 2.52, 4.91], [9.05, 5.24, 2.0], [3.33, 4.04, 3.79], [4.74, 10.39, 5.11], [4.8, 2.11, 9.27], [9.58, 6.66, 4.53], [5.33, 8.33, 0.77], [1.49, 5.65, 10.46], [4.57, 7.0, 3.32], [5.4, 5.13, 5.63]], "O": [[8.56, 0.23, 6.71], [7.81, 5.69, 10.21], [9.74, 1.12, 1.53], [9.28, 9.21, 8.56], [10.54, 9.67, 0.08], [7.76, 5.83, 6.59], [8.73, 10.01, 3.11], [4.45, 8.55, 8.82], [3.68, 1.28, 2.97], [3.27, 1.35, 6.7], [9.87, 1.03, 8.83], [3.12, 3.81, 6.65], [8.29, 8.33, 6.34], [5.8, 1.11, 0.82], [2.3, 6.2, 4.67], [7.53, 1.56, 8.74], [5.94, 1.48, 6.85], [2.68, 8.71, 4.11], [2.64, 8.13, 10.69], [0.98, 0.96, 6.23], [0.78, 1.46, 10.57], [9.39, 3.96, 4.43], [1.94, 7.13, 2.17], [1.53, 2.7, 2.47], [2.47, 9.33, 6.52], [6.55, 6.1, 1.75], [6.82, 7.22, 4.58], [0.58, 4.91, 3.14], [0.44, 5.27, 7.87], [0.46, 7.71, 8.89], [3.94, 10.44, 10.46], [5.44, 3.26, 2.28], [2.68, 6.63, 8.07], [10.68, 9.37, 6.31], [3.2, 1.95, 0.63], [9.7, 1.45, 4.28]], "Si": [[4.09, 8.84, 10.45], [1.24, 10.28, 6.87], [5.28, 6.75, 4.88], [6.1, 2.23, 8.3], [2.51, 6.63, 0.66], [6.3, 5.28, 7.21], [8.19, 6.96, 5.43], [1.66, 3.83, 3.72], [0.7, 1.25, 8.97], [5.1, 6.81, 1.6], [2.39, 1.36, 1.97], [0.24, 0.32, 0.87], [8.81, 1.5, 7.74], [1.28, 6.28, 8.96], [4.45, 1.21, 10.6], [4.66, 1.1, 5.87], [4.09, 4.04, 5.37], [8.88, 0.85, 2.94], [10.2, 2.71, 5.18], [6.63, 2.37, 1.52], [4.34, 2.73, 3.32], [2.87, 7.14, 3.54], [10.49, 3.74, 8.04], [9.75, 5.3, 3.5], [7.85, 4.09, 9.59], [3.67, 9.16, 5.4], [0.05, 9.23, 9.29], [9.16, 9.51, 6.94], [2.0, 2.43, 6.58], [4.21, 7.3, 7.75], [7.68, 5.18, 1.09]], "Sr": [[3.86, 4.38, 9.56], [0.82, 6.96, 6.14], [7.24, 3.03, 5.0], [10.75, 3.82, 0.77], [0.1, 8.82, 3.06], [6.96, 7.85, 9.49], [6.09, 10.0, 2.82]]}}, "density": {"method": "The volume that VASP's r²SCAN+rVV10 gave after the learned potential's quench.", "known_error": "It was 4% from the measured density (root mean square) in 45 oxide glasses and dense films.", "g_per_cm3": 3.16}, "thermal_conductivity": {"method": "Calculated by the harmonic theory of Allen and Feldman, in r²SCAN+rVV10 without spin, by our plane-wave PAW DFT code. That relaxed the cell's atoms again at its volume, to 0.003 eV/Å, and found its force constants by perturbation theory, at 500 eV and Γ. They were interpolated to 4×4×4 wavevectors, with the long-ranged forces of the Born charges. A mode's diffusivity sums its couplings to the others by the heat flux, and we gave that sum's delta function a Gaussian's standard deviation of 1.6 meV, which is four spacings of the lower half of the modes. The modes have Bose–Einstein statistics, and the structure is frozen at every temperature. Anharmonicity, the long free paths of sound waves, any electrons' heat and a film's interfaces are left out.", "known_error": "It usually reads low, and it failed its check on films. For about 55 bulk oxide glasses at room temperature, it gave a median 0.8 of the measured value, and 0.65 to 1.1 for eight in ten. About a quarter of those were measured as diffusivities, which we multiplied by our own heat capacities. For 19 oxide and nitride films the median was 0.8 too, but that range was 0.5 to 1.6, and it predicted the changes between one laboratory's films no better than assuming none. In–Zn and In–Ga–Zn oxides read 0.45 to 0.75, and no oxide of Hf or Zr could be checked. Other temperatures are nearly unchecked, and the cold values can be much lower still, as Si₃N₄'s was at 100 K.", "at_300_k_w_per_m_k": 0.892, "along_x_y_and_z_at_300_k_w_per_m_k": [0.921, 0.859, 0.897], "by_temperature_w_per_m_k": {"100 K": 0.379, "150 K": 0.567, "200 K": 0.707, "250 K": 0.812, "300 K": 0.892, "400 K": 1.0, "500 K": 1.07, "600 K": 1.11}}, "dielectric_response": {"method": "Perturbation theory in r²SCAN+rVV10 by our DFT code, on a shifted 2×2×2 mesh, with the ions' part from the harmonic modes at Γ. One soft mode can dominate that part in a cell.", "known_error": "These weren't themselves checked against measurements. In 356 oxide cells both constants were a median 2% above those of a method in VASP, whose static constant erred by about 25% against measured oxides. That one was 1.6 to 1.8 times too high for five of nine films with much La or Zr, and only 0.4 to 0.6 of the four highest measured constants, those of Nb₂O₅, SrTa₂O₆, LaLuO₃ and a bismuth borate.", "electronic_dielectric_constant": 3.04, "static_dielectric_constant": 8.14, "mean_born_charges_e": {"N": -2.19, "O": -1.88, "Si": 3.18, "Sr": 2.46}}, "run_times": ["r²SCAN+rVV10 relaxation, perturbation theory with a field and Allen–Feldman sums in our DFT code (96 atoms): 334 s on 16 vCPUs (AMD EPYC)."]}